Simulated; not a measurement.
{"formula": "C2H8ClNS", "space_group": "P2_1/c", "property": "band gap", "method": {"name": "HSE06, without phonons or spin–orbit coupling, but for the values that name the coupling", "program": "dft", "known_error": "In our tests on crystals of molecules or rare-gas atoms, HSE06's gap was 2 to 4.6 eV narrower than our G₀W₀'s and 3.8 narrower than one measured band gap, though 0.3 above one edge of absorption."}, "structure": {"cell": {"a": 7.709, "b": 8.264, "c": 8.628, "beta": 102.21}, "sites": [["C", "4e", 0.1738, -0.0089, 0.2098], ["C", "4e", 0.1883, 0.5399, 0.8848], ["H", "4e", 0.0621, 0.5877, 0.9022], ["H", "4e", 0.0644, 0.0743, 0.1663], ["H", "4e", 0.1504, 0.6208, 0.6415], ["H", "4e", 0.2161, 0.0719, 0.4531], ["H", "4e", 0.3091, 0.6912, 0.3853], ["H", "4e", 0.3256, 0.0807, 0.0559], ["H", "4e", 0.3542, 0.1799, 0.2296], ["H", "4e", 0.4494, -0.0031, 0.2192], ["N", "4e", 0.3377, 0.0661, 0.1778], ["S", "4e", 0.3688, 0.6753, 0.9717], ["Cl", "4e", 0.2701, 0.0905, 0.8078]], "relaxed_in": "r²SCAN+rVV10", "starting_structure": "a measured one from the Crystallography Open Database"}, "values": {"band_gap_eV": 5.99, "gap_type": "direct", "valence_top_at": "Γ", "conduction_bottom_at": "Γ", "least_direct_gap_eV": 5.99, "band_gap_with_spin_orbit_eV": 5.99}, "ground_state": {"method": "r²SCAN+rVV10", "program": "dft", "energy_above_hull_meV_per_atom": 77, "band_gap_eV": 5.07, "magnetic_order": "none"}, "notes_on_the_results": {"notes": ["Spin–orbit coupling doesn't change the gap in r²SCAN on this structure, and so is taken not to change HSE06's."]}, "run_times": {"this_property": ["HSE06 single point with band energies (52 atoms, 12 k-points, bands at 7 k-points): 28 s on 16 vCPUs (AMD EPYC).", "r²SCAN single point, 2 runs (52 atoms): 5 s (3×3×3 k-mesh) and 9 s (80 k-points) on 16 vCPUs (AMD EPYC).", "r²SCAN single point with band energies, 2 runs (52 atoms, 3×3×3 k-mesh): 13 s (bands at 52 k-points) and 17 s (bands at 25 k-points) on 16 vCPUs (AMD EPYC).", "r²SCAN+SOC single point with band energies (52 atoms, 3×3×3 k-mesh, with a search for the band edges over many further k-points): 20 s on 16 vCPUs (AMD EPYC).", "Together these used 25 vCPU-minutes.", "Of these, the runs added for a study of the band edges with spin–orbit coupling (methods run: r²SCAN, r²SCAN+SOC) used 17 vCPU-minutes.", "A calculation may also rest on runs that weren't added for it."]}}